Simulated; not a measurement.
{"formula": "K2U(BO3)2", "space_group": "R-3m", "property": "refractive index and optical absorption", "method": {"name": "r²SCAN+U by independent particles, moved to HSE06's gap, without excitons, local fields, phonons or spin–orbit coupling", "program": "dft", "known_error": "We have no test on magnets, and in our tests on 54 other crystals with direct gaps over 1.2 eV, it missed the refractive index measured below the gap by 3% on average."}, "notes": ["In a magnet one shift for all transitions is crude, and those within an ion's own shell, which colour many such crystals, are missing. Its magnetic order, with its orbitals, has less symmetry than the given structure, and so adds to any difference between polarisations. Domains, or warmth, would average that part out. With uranium, spin–orbit coupling could lower the edge by anything from almost nothing to about 1.2 eV, and no value from this spectrum is corrected for that. If p, d or f levels of uranium form a band edge, spin–orbit coupling mixes them, which can brighten a weak or forbidden transition, though not one that parity forbids, and can shrink the spread between polarisations. r²SCAN+U misplaces the f levels of uranium, so the transitions from or to them are unreliable.", "Spin–orbit coupling, which is left out, splits a partly filled f shell, and may change the gap and this spectrum markedly.", "The onsets share the error of HSE06's gap. We have no test on such magnets, and in our tests on four magnetic dioxides of actinides HSE06 missed the measured gap by 0.3 eV on average.", "Coordinates of k are in the reciprocal axes of the conventional cell.", "The remaining notes are on the crystal's structure and ground state.", "The ground state's moments on uranium are the spins alone, without the orbital moments that spin–orbit coupling brings. The real moments on uranium, and their order, may be quite different, or they may vanish.", "In our tests on UO₂, CeO₂ and CeF₃, the gap in r²SCAN+U was about 1 to 3 eV too narrow (against the measured gaps in Chen and Kaltsoyannis, J. Phys. Chem. C 126, 11426, 2022; Lukens et al., Chemical Science, 2023; and Itoh et al., Journal of Luminescence, 2009).", "r²SCAN+U can choose the wrong magnetic order, or give one to a crystal that really has none."], "caution": "Some of these results are doubtful; see the notes after them.", "values": {"refractive_index_at_long_wavelengths": 1.71, "electronic_permittivity": 2.92, "refractive_index_at_589_nm": 1.73, "refractive_index_at_589_nm_by_polarisation": {"across c": 1.76, "along c": 1.68}, "birefringence_at_long_wavelengths": 0.076, "birefringence_at_589_nm": 0.083, "abbe_number": 44, "onset_of_direct_absorption_at_1_per_μm_eV": 3.64, "onset_above_band_gap_eV": 0.71, "onset_of_direct_absorption_at_10_per_μm_eV": 5.91, "direct_absorption_at_589_nm_per_μm": 0, "efficiency_of_an_ideal_solar_cell_0.5_μm_thick_by_direct_absorption_percent": 0.8}, "structure": {"cell": {"a": 5.481, "c": 18.057}, "sites": [["K", "6c", 0, 0, 0.2085], ["U", "3a", 0, 0, 0], ["B", "6c", 0, 0, 0.4094], ["O", "18h", 0.1452, 0.8548, 0.5906]], "relaxed_in": "r²SCAN+U (U = 1 eV on uranium)", "starting_structure": "a calculated one from the Alexandria database"}, "ground_state": {"method": "r²SCAN+U", "program": "dft", "energy_above_hull_meV_per_atom": 19, "magnetic_order": "ferromagnetic", "kind_of_order_is_decided_in_this_method": false}, "notes_on_the_results": {"notes": ["Every transition is moved up by 1.32 eV, which makes the least direct gap 3.09 eV, as in HSE06. The band gap in HSE06 is 2.93 eV, and without phonons nothing is absorbed between the two.", "The transition across r²SCAN+U's least direct gap, at the zone-boundary point k = (0, 0, 1.5), is forbidden or nearly so: its Kane energy 2|p|²/m is under 0.01 eV. No transition at that point up to 3.0 eV higher has a mean Kane energy of 1 eV.", "Direct absorption that is under 1 per μm, but can still matter in a thick piece, begins at the least direct gap of 3.09 eV.", "Some polarisation reaches 1 per μm at 3.58 eV, but from 3.86 to 4.63 eV none does, and only at 5.56 eV do they all. By axis, it is first reached at 3.60 eV across c and 5.43 eV along c. In between, the strongest absorption falls back to 0.08 per μm, at 4.27 eV.", "Up to 10 eV, the mean ε₂, smoothed by 0.1 eV, has a peak of 1.5 at 7.4 eV.", "Sunlight (AM1.5G) offers 2.3 mA/cm² above the band gap of 2.93 eV, of which a film 500 nm thick on a mirror, with no reflection at its front, absorbs 0.3 by direct transitions. With only the radiative loss of a perfect absorber with that gap, a film's efficiency would be 0.8%.", "The order of its spins splits polarisations that the given structure makes alike, so the spread of the onsets is unsure, and the birefringence may owe something to that order.", "A weaker band lies below the main absorption, and the onset at 1 per μm may be either's.", "The remaining notes are on the crystal's structure and ground state.", "The magnetic order is undecided, since the lowest states are too close to rank with confidence.", "The gap depends on the order: in r²SCAN+U and on the same k-points, another state, with opposed spins and no net moment, has a gap that is 0.23 eV wider.", "An order of the f orbitals strains the crystal by up to 0.4% and shifts atoms by up to 0.03 Å, which is averaged out in the structure that is given."]}, "run_times": {"this_property": ["HSE06 single point with band energies, 2 runs (11 atoms, 48 k-points, bands at 3 k-points, spin-polarised): 1.7 to 4.0 min each on 16 vCPUs (Intel Xeon).", "PBEsol+U single point, 2 runs (11 atoms, 18 k-points, spin-polarised): 7 to 14 s each on 4 vCPUs (Intel Xeon).", "PBEsol+U search for the lowest filling of the orbitals (11 atoms, 18 k-points, spin-polarised, light settings): 24 s on 4 vCPUs (Intel Xeon).", "r²SCAN+U single point with independent-particle optics, 2 runs (11 atoms, 288 k-points, spin-polarised): 45 s (1 k-point for the optics, 29 empty bands) and 4.5 min (46 empty bands, k·p interpolation between the k-points) on 16 vCPUs (Intel Xeon).", "Together these used 3.0 vCPU-hours."]}}